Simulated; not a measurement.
{"material": "Ba₀.₅Sr₀.₅Zr₀.₅Hf₀.₅O₃/LaScO₃ on LaScO₃(001)", "family": "junctions of perovskite oxides", "design": {"substrate": "LaScO3", "face": "001", "first": "Ba0.5Sr0.5Zr0.5Hf0.5O3", "second": "LaScO3"}, "junction": "Ba₀.₅Sr₀.₅Zr₀.₅Hf₀.₅O₃/LaScO₃ on LaScO₃(001)", "structure": "perovskite", "substrate": "LaScO₃", "face": "(001)", "method": {"program": "dft", "version": "0.2.0 for most permittivities and relaxations of superlattices", "settings": "PAW at 520 eV. Each layer is relaxed in r²SCAN as a strained bulk crystal. Its band edges are those of a dielectric-dependent hybrid, which is PBE0 with its share of exact exchange set once to the inverse of the layer's electronic permittivity in r²SCAN. r²SCAN adds the shifts from a finer k-mesh and from spin–orbit coupling. The potentials at the atoms of an r²SCAN superlattice line up the two layers, whose middles are held while the interfaces relax, and the barriers are the mean of its two interfaces'."}, "check_against_measurements": {"summary": "The barrier for holes was compared with five measured junctions (Schafranek et al., 2011; Treske et al., 2015; Baniecki et al., 2017; Kim et al., 2019; Hoffmann et al., 2026), which are too few for a verdict. Two of the five are photoemission values that their authors think 0.3 and 0.4 eV too small, and two more junctions were left out since laboratories disagree. Its mean error was 0.58 eV in a value, more than the measured values' mean size of 0.34 eV, and 0.43 eV in a change between two junctions, which beats predicting no change (0.73 eV) only through one of the five. Two barriers calculated as 1.1 eV were measured as 0.16 and 0.30 eV, and one calculated as −0.54 eV as 0.15 eV. HSE06, which hadn't been chosen beforehand, did better on the same five, with 0.37 eV in a value and 0.16 eV in a change. The barrier for electrons did worse than predicting no change, with a mean error of 1.2 eV on six junctions, whose values were derived from valence offsets and gaps, or from tunnelling fits that their authors call underestimates (Kim et al., 2017 and 2019; Cho et al., 2021). Alloys and the gaps are unchecked.", "properties": {"barrier for holes": {"bar": "missed, with too few cases, an error in a change of 0.43 eV, against a bar of 0.35 and 0.73 for predicting no change, and an error in a value of 0.58 eV, against a bar of 0.17", "least_change_taken_as_resolved": "0.75 eV"}}, "failed": {"barrier for electrons": "an error in a change of 0.83 eV, against a bar of 0.13 and 0.27 for predicting no change"}}, "warnings": "An alloy is one small ordered cell, the interfaces are undoped, and the atoms don't vibrate. Whether a layer could be grown, or would relax its strain, separate or take another structure, is untested. Each bulk layer keeps a centre of inversion, so a ferroelectric is calculated unpolarised. The superlattice's free planes can polarise. In five junctions with a titanate, barring their moves in the plane changed the r²SCAN line-up by up to 0.05 eV. Relaxed in the DFT code's r²SCAN, eleven alloys' lattice constants lay from 0.1% below to 0.8% above the interpolated ones, so an alloy's strains can be out by that much. Two B cations in equal amounts are in rock-salt order, whose gap may be far from a random alloy's. The layers share an AO plane at one interface and a BO₂ plane at the other, and the barriers are the mean of the two. Those planes leave no charge even where the cations' valences differ, so any electron gas is left out.", "definitions": "The barrier for electrons is the second layer's conduction edge less the first's, and that for holes is the first's valence edge less the second's. Of the four methods, the last is the result, and the only one that the check against measurements speaks of. The substrate only sets the lattice in the plane. Strain is positive under tension, against a lattice that in an alloy is interpolated linearly between calculated ones.", "barriers_from_the_first_layer_into_the_second_eV": {"r²SCAN": {"electrons": 0.529, "holes": -0.356}, "HSE06": {"electrons": 0.888, "holes": -0.367}, "dielectric-dependent hybrid": {"electrons": 0.794, "holes": -0.469}, "that hybrid with spin–orbit coupling": {"electrons": 0.851, "holes": -0.476}}, "calculated_alignment": "staggered (type II)", "layers": [{"material": "Ba₀.₅Sr₀.₅Zr₀.₅Hf₀.₅O₃", "is_an_ordered_model_of_an_alloy": true, "strains_along_the_cell_vectors_in_the_plane_percent": [-2.2, -2.2], "principal_strains_in_the_plane_percent": [-2.2, -2.2], "strain_along_the_growth_percent": 2.05, "mean_bonds_A": {"Zr–O": 2.088, "Hf–O": 2.073}, "mean_B_O_B_angles_degrees": {"in the plane": 158.7, "across the plane": 180.0}, "electronic_permittivity_r2scan": 4.31, "share_of_exact_exchange": 0.232, "orbitals_of_the_edges_r2scan": {"valence": {"O 2p": 0.978, "Ba 5p": 0.01}, "conduction": {"O 2p": 0.025, "Zr 4d": 0.568, "Hf 5d": 0.406}}, "gap_eV": {"r²SCAN": 4.264, "HSE06": 5.254, "dielectric-dependent hybrid": 5.846, "that hybrid with spin–orbit coupling": 5.793}, "structure_before_relaxing_A": {"symbols": ["O", "O", "O", "O", "O", "O", "O", "O", "O", "O", "O", "O", "Zr", "Hf", "Hf", "Zr", "Ba", "Sr", "Ba", "Sr"], "cell": [[5.733, 0.0, 0.0], [0.0, 5.733, 0.0], [0.0, 0.0, 8.401423]], "positions": [[1.289925, 1.576575, -0.210039], [4.156425, 1.289925, 0.210039], [1.576575, 4.443075, -0.210039], [4.443075, 4.156425, 0.210039], [0.286646, 0.0, 2.100356], [2.579854, 2.8665, 2.100356], [1.576575, 1.289925, 4.41075], [4.443075, 1.576575, 3.990673], [1.289925, 4.156425, 4.41075], [4.156425, 4.443075, 3.990673], [-0.286646, 0.0, 6.301067], [3.153146, 2.8665, 6.301067], [0.0, 0.0, 0.0], [2.8665, 2.8665, 0.0], [0.0, 0.0, 4.200712], [2.8665, 2.8665, 4.200712], [2.8665, 0.0, 2.100356], [0.0, 2.8665, 2.100356], [2.8665, 0.0, 6.301067], [0.0, 2.8665, 6.301067]]}, "structure_after_relaxing_A": {"symbols": ["O", "O", "O", "O", "O", "O", "O", "O", "O", "O", "O", "O", "Zr", "Hf", "Hf", "Zr", "Ba", "Sr", "Ba", "Sr"], "cell": [[5.733, 0.0, 0.0], [0.0, 5.733, 0.0], [-0.000176, 0.000161, 8.459542]], "positions": [[1.148743, 1.727376, 8.460259], [4.044974, 1.187468, -0.00026], [1.687851, 4.545693, 8.459802], [4.584082, 4.005784, -0.000717], [-0.000614, -0.000233, 2.124584], [2.86736, 2.866715, 2.105202], [1.678955, 1.178557, 4.229198], [4.593614, 1.717658, 4.230193], [1.13921, 4.015503, 4.229349], [4.053869, 4.554604, 4.230344], [5.733438, 0.000394, 6.334958], [2.865464, 2.866446, 6.35434], [0.0, 0.0, 0.0], [2.8665, 2.8665, 0.0], [-8.8e-05, 8e-05, 4.229771], [2.866412, 2.86658, 4.229771], [2.866437, -1e-06, 2.114888], [-0.000361, 2.866587, 2.114828], [2.866388, 0.000161, 6.344654], [0.000185, 2.866574, 6.344714]]}}, {"material": "LaScO₃", "is_an_ordered_model_of_an_alloy": false, "strains_along_the_cell_vectors_in_the_plane_percent": [0.0, 0.0], "principal_strains_in_the_plane_percent": [0.0, 0.0], "strain_along_the_growth_percent": -0.12, "mean_bonds_A": {"Sc–O": 2.104}, "mean_B_O_B_angles_degrees": {"in the plane": 149.3, "across the plane": 147.5}, "electronic_permittivity_r2scan": 4.64, "share_of_exact_exchange": 0.216, "orbitals_of_the_edges_r2scan": {"valence": {"O 2p": 0.96, "La 5p": 0.011, "La 5d": 0.019, "La 4f": 0.006}, "conduction": {"O 2p": 0.022, "Sc 3d": 0.63, "La 5d": 0.099, "La 4f": 0.249}}, "gap_eV": {"r²SCAN": 4.437, "HSE06": 5.776, "dielectric-dependent hybrid": 6.172, "that hybrid with spin–orbit coupling": 6.168}, "structure_before_relaxing_A": {"symbols": ["O", "O", "O", "O", "O", "O", "O", "O", "O", "O", "O", "O", "Sc", "Sc", "Sc", "Sc", "La", "La", "La", "La"], "cell": [[5.733, 0.0, 0.0], [0.0, 5.733, 0.0], [0.0, 0.0, 8.107]], "positions": [[1.289925, 1.576575, -0.202692], [4.156425, 1.289925, 0.202692], [1.576575, 4.443075, -0.202692], [4.443075, 4.156425, 0.202692], [0.286626, 0.0, 2.02675], [2.579874, 2.8665, 2.02675], [1.289925, 1.576575, 4.256192], [4.156425, 1.289925, 3.850808], [1.576575, 4.443075, 4.256192], [4.443075, 4.156425, 3.850808], [-0.286626, 0.0, 6.08025], [3.153126, 2.8665, 6.08025], [0.0, 0.0, 0.0], [2.8665, 2.8665, 0.0], [0.0, 0.0, 4.0535], [2.8665, 2.8665, 4.0535], [2.8665, 0.0, 2.02675], [0.0, 2.8665, 2.02675], [2.8665, 0.0, 6.08025], [0.0, 2.8665, 6.08025]]}, "structure_after_relaxing_A": {"symbols": ["O", "O", "O", "O", "O", "O", "O", "O", "O", "O", "O", "O", "Sc", "Sc", "Sc", "Sc", "La", "La", "La", "La"], "cell": [[5.733, 0.0, 0.0], [0.0, 5.733, 0.0], [0.0, 0.0, 8.097501]], "positions": [[1.182107, 1.69116, 7.6738], [4.048607, 1.17534, 0.423701], [1.684393, 4.55766, 7.6738], [4.550893, 4.04184, 0.423701], [0.56364, 0.175148, 2.024375], [2.30286, 3.041648, 2.024375], [1.182107, 1.69116, 4.472452], [4.048607, 1.17534, 3.625049], [1.684393, 4.55766, 4.472452], [4.550893, 4.04184, 3.625049], [5.16936, -0.175148, 6.073126], [3.43014, 2.691352, 6.073126], [0.0, 0.0, -0.0], [2.8665, 2.8665, -0.0], [0.0, 0.0, 4.048751], [2.8665, 2.8665, 4.048751], [2.921745, -0.229547, 2.024375], [-0.055245, 2.636953, 2.024375], [2.811255, 0.229547, 6.073126], [0.055245, 3.096047, 6.073126]]}}], "superlattice": {"thicknesses_A": {"Ba₀.₅Sr₀.₅Zr₀.₅Hf₀.₅O₃": 23.3, "LaScO₃": 26.3}, "atoms_held": [1, 3, 6, 8, 11, 14, 17, 20, 23, 26, 29, 31, 34, 36, 39, 42, 45, 48, 51, 53, 56, 59, 63, 66, 70, 73, 76, 79, 82, 85, 89, 92, 95, 98, 102, 105, 108, 111, 115, 118], "structure_before_relaxing_A": {"symbols": ["O", "O", "O", "O", "O", "O", "O", "O", "O", "O", "O", "O", "O", "O", "O", "O", "O", "O", "O", "O", "O", "O", "O", "O", "O", "O", "O", "O", "O", "O", "O", "O", "O", "Zr", "Zr", "Zr", "Hf", "Hf", "Hf", "Hf", "Hf", "Zr", "Zr", "Zr", "Ba", "Ba", "Ba", "Sr", "Sr", "Sr", "Ba", "Ba", "Sr", "Sr", "Sr", "O", "O", "O", "O", "O", "O", "O", "O", "O", "O", "O", "O", "O", "O", "O", "O", "O", "O", "O", "O", "O", "O", "O", "O", "O", "O", "O", "O", "O", "O", "O", "O", "O", "O", "O", "O", "O", "O", "O", "Sc", "Sc", "Sc", "Sc", "Sc", "Sc", "Sc", "Sc", "Sc", "Sc", "Sc", "Sc", "Sc", "La", "La", "La", "La", "La", "La", "La", "La", "La", "La", "La", "La", "La"], "cell": [[5.733, 0.0, 0.0], [0.0, 5.733, 0.0], [-0.000484, 0.000443, 49.580619]], "positions": [[1.148919, 1.727215, 0.000717], [1.148743, 1.727376, 8.460259], [1.148567, 1.727537, 16.919801], [4.044798, 1.187629, 8.459282], [4.044622, 1.18779, 16.918824], [1.688027, 4.545532, 0.00026], [1.687851, 4.545693, 8.459802], [1.687675, 4.545854, 16.919344], [4.583906, 4.005945, 8.458825], [4.58373, 4.006106, 16.918367], [5.732386, 5.732767, 2.124584], [5.73221, 5.732928, 10.584126], [5.732034, 5.733089, 19.043668], [2.86736, 2.866715, 2.105202], [2.867184, 2.866876, 10.564744], [2.867008, 2.867037, 19.024286], [1.678955, 1.178557, 4.229198], [1.678779, 1.178718, 12.68874], [1.678603, 1.178879, 21.148282], [4.593614, 1.717658, 4.230193], [4.593438, 1.717819, 12.689735], [4.593262, 1.71798, 21.149277], [1.13921, 4.015503, 4.229349], [1.139034, 4.015664, 12.688891], [1.138858, 4.015825, 21.148433], [4.053869, 4.554604, 4.230344], [4.053693, 4.554765, 12.689886], [4.053517, 4.554926, 21.149428], [0.000438, 0.000394, 6.334958], [0.000262, 0.000555, 14.7945], [2.865464, 2.866446, 6.35434], [2.865288, 2.866607, 14.813882], [2.865112, 2.866768, 23.273424], [-0.0, 0.0, 0.0], [5.732824, 0.000161, 8.459542], [5.732648, 0.000322, 16.919084], [2.866324, 2.866661, 8.459542], [2.866148, 2.866822, 16.919084], [5.732912, 8e-05, 4.229771], [5.732736, 0.000241, 12.689313], [5.73256, 0.000402, 21.148855], [2.866412, 2.86658, 4.229771], [2.866236, 2.866741, 12.689313], [2.86606, 2.866902, 21.148855], [2.866437, 5.732999, 2.114888], [2.866261, 0.00016, 10.57443], [2.866085, 0.000321, 19.033972], [5.732639, 2.866587, 2.114828], [5.732463, 2.866748, 10.57437], [5.732287, 2.866909, 19.033912], [2.866388, 0.000161, 6.344654], [2.866212, 0.000322, 14.804196], [0.000185, 2.866574, 6.344714], [9e-06, 2.866735, 14.804256], [-0.000167, 2.866896, 23.263798], [1.181623, 1.691603, 24.864415], [1.181623, 1.691603, 32.961916], [1.181623, 1.691603, 41.059417], [4.048123, 1.175783, 25.711817], [4.048123, 1.175783, 33.809318], [4.048123, 1.175783, 41.906819], [4.048607, 1.17534, 0.423701], [1.683909, 4.558103, 24.864415], [1.683909, 4.558103, 32.961916], [1.683909, 4.558103, 41.059417], [4.550409, 4.042283, 25.711817], [4.550409, 4.042283, 33.809318], [4.550409, 4.042283, 41.906819], [4.550893, 4.04184, 0.423701], [0.563156, 0.175591, 27.312491], [0.563156, 0.175591, 35.409992], [0.563156, 0.175591, 43.507493], [2.302376, 3.042091, 27.312491], [2.302376, 3.042091, 35.409992], [2.302376, 3.042091, 43.507493], [1.181623, 1.691603, 29.760568], [1.181623, 1.691603, 37.858069], [1.181623, 1.691603, 45.95557], [4.048123, 1.175783, 28.913165], [4.048123, 1.175783, 37.010666], [4.048123, 1.175783, 45.108167], [1.683909, 4.558103, 29.760568], [1.683909, 4.558103, 37.858069], [1.683909, 4.558103, 45.95557], [4.550409, 4.042283, 28.913165], [4.550409, 4.042283, 37.010666], [4.550409, 4.042283, 45.108167], [5.168876, 5.558295, 23.263741], [5.168876, 5.558295, 31.361242], [5.168876, 5.558295, 39.458743], [5.168876, 5.558295, 47.556244], [3.429656, 2.691795, 31.361242], [3.429656, 2.691795, 39.458743], [3.429656, 2.691795, 47.556244], [5.732516, 0.000443, 25.288116], [5.732516, 0.000443, 33.385617], [5.732516, 0.000443, 41.483118], [2.866016, 2.866943, 25.288116], [2.866016, 2.866943, 33.385617], [2.866016, 2.866943, 41.483118], [2.8665, 2.8665, -0.0], [5.732516, 0.000443, 29.336867], [5.732516, 0.000443, 37.434368], [5.732516, 0.000443, 45.531869], [2.866016, 2.866943, 29.336867], [2.866016, 2.866943, 37.434368], [2.866016, 2.866943, 45.531869], [2.921261, 5.503896, 27.312491], [2.921261, 5.503896, 35.409992], [2.921261, 5.503896, 43.507493], [5.677271, 2.637396, 27.312491], [5.677271, 2.637396, 35.409992], [5.677271, 2.637396, 43.507493], [2.810771, 0.22999, 23.263741], [2.810771, 0.22999, 31.361242], [2.810771, 0.22999, 39.458743], [2.810771, 0.22999, 47.556244], [0.054761, 3.09649, 31.361242], [0.054761, 3.09649, 39.458743], [0.054761, 3.09649, 47.556244]]}, "structure_after_relaxing_A": {"symbols": ["O", "O", "O", "O", "O", "O", "O", "O", "O", "O", "O", "O", "O", "O", "O", "O", "O", "O", "O", "O", "O", "O", "O", "O", "O", "O", "O", "O", "O", "O", "O", "O", "O", "Zr", "Zr", "Zr", "Hf", "Hf", "Hf", "Hf", "Hf", "Zr", "Zr", "Zr", "Ba", "Ba", "Ba", "Sr", "Sr", "Sr", "Ba", "Ba", "Sr", "Sr", "Sr", "O", "O", "O", "O", "O", "O", "O", "O", "O", "O", "O", "O", "O", "O", "O", "O", "O", "O", "O", "O", "O", "O", "O", "O", "O", "O", "O", "O", "O", "O", "O", "O", "O", "O", "O", "O", "O", "O", "O", "Sc", "Sc", "Sc", "Sc", "Sc", "Sc", "Sc", "Sc", "Sc", "Sc", "Sc", "Sc", "Sc", "La", "La", "La", "La", "La", "La", "La", "La", "La", "La", "La", "La", "La"], "cell": [[5.733, 0.0, 0.0], [0.0, 5.733, 0.0], [-0.000484, 0.000443, 49.580619]], "positions": [[1.226399, 1.650769, -0.363055], [1.148743, 1.727376, 8.460259], [1.139647, 1.731267, 16.901695], [4.044798, 1.187629, 8.459282], [4.051085, 1.207463, 16.967968], [1.69327, 4.553721, -0.38429], [1.687851, 4.545693, 8.459802], [1.685508, 4.556523, 16.888477], [4.583906, 4.005945, 8.458825], [4.565071, 4.020095, 16.934197], [5.887858, 5.796405, 2.130831], [5.73221, 5.732928, 10.584126], [5.797428, 5.645155, 19.054245], [2.624616, 2.875305, 2.122822], [2.867184, 2.866876, 10.564744], [2.719634, 2.893162, 19.033327], [1.675914, 1.163579, 4.297678], [1.678779, 1.178718, 12.68874], [1.704558, 1.143942, 21.387434], [4.560749, 1.685294, 4.175809], [4.593438, 1.717819, 12.689735], [4.613716, 1.751752, 20.900423], [1.121266, 4.007489, 4.329072], [1.139034, 4.015664, 12.688891], [1.137377, 4.036087, 21.286774], [4.074293, 4.522702, 4.150749], [4.053693, 4.554765, 12.689886], [3.955255, 4.644933, 21.186507], [-0.041033, 0.025595, 6.339976], [0.000262, 0.000555, 14.7945], [2.916399, 2.868545, 6.35837], [2.865288, 2.866607, 14.813882], [3.20336, 2.682602, 23.207363], [-0.026133, 0.012145, 0.03766], [5.732824, 0.000161, 8.459542], [5.73297, 0.003913, 16.922923], [2.866324, 2.866661, 8.459542], [2.853271, 2.876279, 16.923103], [5.738747, -0.007015, 4.247543], [5.732736, 0.000241, 12.689313], [5.708544, 0.021614, 21.172719], [2.840678, 2.856559, 4.211569], [2.866236, 2.866741, 12.689313], [2.887868, 2.890269, 21.172169], [2.868454, 5.713296, 2.104065], [2.866261, 0.00016, 10.57443], [2.857824, 0.030976, 19.057329], [5.758933, 2.838223, 2.196088], [5.732463, 2.866748, 10.57437], [5.769721, 2.921309, 18.986085], [2.871426, -0.016536, 6.341653], [2.866212, 0.000322, 14.804196], [-0.029497, 2.840757, 6.356363], [9e-06, 2.866735, 14.804256], [-0.009351, 2.909427, 23.290986], [1.189751, 1.681021, 25.017951], [1.181623, 1.691603, 32.961916], [1.184209, 1.692496, 41.057833], [4.035843, 1.123798, 25.602575], [4.048123, 1.175783, 33.809318], [4.053928, 1.180027, 41.910397], [4.033368, 1.143033, 0.117142], [1.782058, 4.606692, 24.909444], [1.683909, 4.558103, 32.961916], [1.68525, 4.559024, 41.0596], [4.584056, 4.011003, 25.615214], [4.550409, 4.042283, 33.809318], [4.55219, 4.046252, 41.90862], [4.675199, 3.962532, 0.250488], [0.549138, 0.132788, 27.312846], [0.563156, 0.175591, 35.409992], [0.569455, 0.181455, 43.501387], [2.330449, 3.049194, 27.309422], [2.302376, 3.042091, 35.409992], [2.304317, 3.041885, 43.501315], [1.192294, 1.682709, 29.746751], [1.181623, 1.691603, 37.858069], [1.187981, 1.687688, 45.962813], [4.056818, 1.170621, 28.886394], [4.048123, 1.175783, 37.010666], [4.050304, 1.168903, 45.131165], [1.691403, 4.549445, 29.763528], [1.683909, 4.558103, 37.858069], [1.696777, 4.567672, 45.933136], [4.563406, 4.030562, 28.896733], [4.550409, 4.042283, 37.010666], [4.561604, 4.041726, 45.105838], [5.365812, 5.78241, 23.208561], [5.169459, 5.553842, 31.357641], [5.168876, 5.558295, 39.458743], [5.233215, 5.556912, 47.548905], [3.436743, 2.685328, 31.358259], [3.429656, 2.691795, 39.458743], [3.398723, 2.742268, 47.53474], [5.796077, -0.030616, 25.286137], [5.732516, 0.000443, 33.385617], [5.735325, 0.002432, 41.477732], [2.841215, 2.840164, 25.290372], [2.866016, 2.866943, 33.385617], [2.867863, 2.8684, 41.480754], [2.928377, 2.90042, 0.026638], [5.734679, -0.009446, 29.329759], [5.732516, 0.000443, 37.434368], [5.755138, -0.008344, 45.510756], [2.882304, 2.863162, 29.331717], [2.866016, 2.866943, 37.434368], [2.862568, 2.877371, 45.528753], [2.929548, 5.497406, 27.286967], [2.921261, 5.503896, 35.409992], [2.930091, 5.505407, 43.507907], [5.700341, 2.622908, 27.270884], [5.677271, 2.637396, 35.409992], [5.680902, 2.639777, 43.503817], [2.927804, 0.142439, 23.346921], [2.810907, 0.225696, 31.356186], [2.810771, 0.22999, 39.458743], [2.835653, 0.253271, 47.539387], [0.063609, 3.091811, 31.348019], [0.054761, 3.09649, 39.458743], [0.038503, 3.070314, 47.576295]]}}, "run_times": ["r²SCAN relaxation of a strained layer in the DFT code, 4 runs (20 atoms): 45 to 135 s each on 16 vCPUs (AMD EPYC, Intel Xeon).", "r²SCAN bands and permittivity of a strained layer in the DFT code, 2 runs (20 atoms): 61 to 133 s each on 16 vCPUs (AMD EPYC).", "r²SCAN, HSE06, dielectric-dependent hybrid and spin–orbit levels of a strained layer in the DFT code, 2 runs (20 atoms): 133 to 271 s each on 16 vCPUs (AMD EPYC).", "r²SCAN relaxation of the superlattice (120 atoms): 417 s on 16 vCPUs (AMD EPYC)."]}